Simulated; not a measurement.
{"formula": "NiPtCu2", "space_group": "C2/m", "property": "plasma frequency and Fermi velocity", "method": {"name": "r²SCAN", "program": "The DFT code and BoltzTraP2 26.3.1", "known_error": "In our tests on 28 metals, its plasma frequencies missed the measured ones by 13% in the median and were mostly too high, most of all in the magnets Fe and FeSn, at 1.7 and 2.6 times the measured."}, "notes": ["BoltzTraP2 interpolated the bands from 9302 irreducible k-points. The sums over the Fermi surface are at 300 K, without spin–orbit coupling. The plasma frequency is Drude's, unscreened. All electrons are taken to have one mean free path λ, which isn't calculated. Correlations that make electrons heavier are left out.", "These are the figures of the magnetic order that is given, and can change much with that order."], "caution": "The crystal's structure or ground state is in some doubt; see the notes after the results.", "values": {"plasma_frequency_eV": 4.99, "rms_fermi_velocity_1e5_m_per_s": 5.19, "resistivity_times_mean_free_path_1e-16_ohm_m2": 11.0, "lowest_plasma_frequency_eV": 4.41, "highest_plasma_frequency_eV": 5.72, "resistivity_times_mean_free_path_along_best_axis_1e-16_ohm_m2": 8.77, "resistivity_times_mean_free_path_along_worst_axis_1e-16_ohm_m2": 13.0}, "structure": {"cell": {"a": 8.574, "b": 2.646, "c": 4.416, "beta": 101.49}, "sites": [["Ni", "2a", 0, 0, 0], ["Pt", "2d", 0, 0.5, 0.5], ["Cu", "4i", 0.2539, 0, 0.7611]], "relaxed_in": "r²SCAN", "starting_structure": "a calculated one from the Alexandria database"}, "ground_state": {"method": "r²SCAN", "program": "dft", "energy_above_hull_meV_per_atom": 43, "magnetic_order": "antiferromagnetic", "kind_of_order_is_decided_in_this_method": false}, "notes_on_the_results": {"notes": ["The plasma frequency is 5.72 eV along b, 4.74 at 2° from a and 4.41 at 2° from the normal to the ab plane, with a root mean square of 4.99. On their own k-mesh, these sums have 0.43 states per eV and atom at the Fermi level.", "The resistivity times λ is 8.77 × 10⁻¹⁶ Ω m² along b, 12.3 at 19° from a and 13.0 at 19° from the normal to the ab plane, with a harmonic mean of 11.0.", "The remaining notes are on the crystal's structure and ground state.", "The magnetic order is undecided, since the lowest states are too close to rank with confidence. Only some starts reach its moments, and DFT often gives such a metal moments that the real one lacks, so this one's may not be real."]}, "run_times": {"this_property": ["r²SCAN single point with band energies, 33 runs (8 atoms, 2,250 k-points, spin-polarised): from 75 s (bands at 463 k-points) to 1.9 min (bands at 489 k-points) on 16 vCPUs (AMD EPYC), summing to 53 min.", "BoltzTraP2, band interpolation and Boltzmann transport, 2 runs (8 atoms, 16 bands): 12 s (424 irreducible k-points) and 21 s (1,126 irreducible k-points) on 4 vCPUs (AMD EPYC).", "BoltzTraP2, band interpolation and Boltzmann transport, 2 runs (8 atoms, 16 bands): 39 s (3,236 irreducible k-points) and 3.6 min (9,302 irreducible k-points) on 32 vCPUs (Intel Xeon).", "Together these used 16 vCPU-hours."]}}